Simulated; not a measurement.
{"material": "amorphous Ge₈Se₆₁S₃₁", "nominal_atomic_percent": {"Ge": 8.0, "S": 31.0, "Se": 61.0}, "how_its_cells_were_made": "A learned potential (a NEP) cooled 6 melts of about 100 atoms (starting temperature 1200 K) at 0.7 K/ps, under 0.3 GPa, and another, PET-MAD, annealed them. VASP, in r²SCAN+rVV10 without spin, then relaxed each glass's atoms and volume at 0 K. The melts were cooled under a load, which was chosen to bring six trial glasses near their measured densities. So fast a quench leaves more disorder than a real glass has, and the composition may really crystallise or unmix.", "cell": "Number 2 of 6. One cell's values scatter about the glass's.", "atoms_in_the_cell": {"Ge": 8, "S": 31, "Se": 61}, "structure": {"method": "A learned potential's quench, last relaxed in r²SCAN+rVV10 by our DFT code.", "cubic_cell_side_angstrom": 14.372, "positions_angstrom": {"Ge": [[8.01, 2.24, 7.22], [2.89, 1.36, 3.79], [7.81, 6.7, 10.55], [0.17, 9.11, 2.98], [12.13, 10.05, 1.33], [8.59, 3.79, 10.37], [5.0, 5.22, 1.09], [2.13, 6.66, 1.7]], "S": [[1.34, 6.35, 14.0], [6.85, 12.16, 4.75], [4.96, 3.2, 5.67], [3.89, 12.31, 0.37], [2.97, 12.01, 9.1], [6.27, 10.58, 1.78], [11.53, 5.32, 1.19], [2.43, 6.33, 5.85], [10.17, 4.15, 0.16], [0.15, 13.63, 7.62], [0.46, 3.16, 13.28], [12.08, 2.96, 5.21], [9.64, 2.92, 8.61], [2.45, 13.18, 10.68], [9.74, 5.63, 10.99], [0.45, 0.96, 8.65], [9.42, 0.89, 6.14], [9.99, 12.24, 8.35], [5.07, 1.92, 3.97], [2.66, 13.8, 4.91], [3.3, 4.92, 2.5], [2.75, 1.15, 1.6], [0.3, 6.86, 2.94], [6.73, 7.35, 12.42], [7.26, 14.1, 9.2], [5.49, 7.42, 1.14], [1.5, 2.84, 4.73], [11.09, 13.88, 8.55], [10.98, 8.62, 0.03], [6.26, 1.27, 8.26], [12.94, 4.31, 8.51]], "Se": [[0.07, 10.12, 0.79], [4.55, 8.86, 7.1], [1.45, 11.83, 12.14], [8.23, 5.16, 0.07], [6.37, 9.51, 12.29], [0.81, 0.91, 13.14], [3.2, 6.56, 12.86], [10.95, 6.43, 4.72], [0.68, 0.3, 1.01], [10.69, 9.48, 10.72], [13.27, 3.86, 11.97], [13.39, 5.79, 6.97], [12.75, 2.2, 3.23], [8.21, 10.61, 13.3], [8.0, 8.62, 9.18], [4.4, 4.59, 13.24], [0.64, 13.3, 4.18], [5.08, 1.63, 11.16], [0.53, 10.62, 6.19], [9.86, 0.56, 11.76], [2.59, 1.56, 8.26], [8.08, 9.9, 2.63], [3.64, 8.5, 1.76], [11.27, 10.81, 7.09], [5.02, 11.27, 9.62], [4.77, 1.2, 13.44], [0.31, 3.5, 3.0], [9.49, 9.63, 6.15], [8.75, 0.84, 4.04], [8.2, 2.16, 12.1], [12.31, 13.66, 10.44], [5.3, 12.14, 3.27], [2.69, 6.55, 9.38], [12.8, 10.16, 11.52], [11.18, 0.94, 13.8], [9.37, 11.31, 11.4], [5.6, 13.43, 13.9], [3.24, 10.82, 13.25], [9.27, 7.63, 7.39], [12.77, 7.97, 7.7], [1.9, 9.83, 4.44], [12.33, 9.57, 3.67], [10.27, 4.14, 4.99], [6.91, 4.01, 1.78], [0.24, 4.34, 9.99], [6.54, 12.27, 8.18], [4.77, 7.62, 9.11], [2.7, 5.01, 7.59], [8.71, 12.89, 3.76], [13.55, 14.33, 5.73], [4.45, 7.14, 5.5], [3.06, 2.57, 10.31], [0.49, 9.05, 7.91], [10.87, 12.05, 1.04], [12.26, 6.86, 14.13], [7.6, 7.99, 4.03], [6.56, 4.83, 9.76], [6.99, 3.95, 5.84], [13.46, 11.67, 9.84], [9.36, 6.8, 3.03], [12.4, 13.4, 14.08]]}}, "density": {"method": "The volume that VASP's r²SCAN+rVV10 gave after the learned potential's quench.", "known_error": "It was about 4% under the measured density in 32 chalcogenide glasses and films.", "g_per_cm3": 3.58}, "thermal_conductivity": {"method": "Calculated by the harmonic theory of Allen and Feldman, in r²SCAN+rVV10 without spin, by our plane-wave PAW DFT code. That relaxed the cell's atoms again at its volume, to 0.003 eV/Å, and found its force constants by perturbation theory, at 300 eV and Γ. They were interpolated to 4×4×4 wavevectors, with the long-ranged forces of the Born charges. A mode's diffusivity sums its couplings to the others by the heat flux, and we gave that sum's delta function a Gaussian's standard deviation of 0.42 meV, which is four spacings of the lower half of the modes. The modes have Bose–Einstein statistics, and the structure is frozen at every temperature. Anharmonicity, the long free paths of sound waves, any electrons' heat and a film's interfaces are left out.", "known_error": "It usually reads low, and it failed its check on changes. For about 35 chalcogenide glasses and films at room temperature, it gave a median of about 0.75 of the measured value, and 0.6 to 1.15 for eight in ten. Most bulk selenides read about 0.7, as did Ge₂Sb₂Te₅, the best-measured film, while one laboratory's films and two Te-rich glasses mostly read high. It followed the changes among bulk Ge–Ga–Se glasses, but among like tellurides it did worse than assuming none. Other temperatures are unchecked, and many such glasses soften or crystallise below 600 K.", "cautions": ["Some of these results are doubtful; see the notes after them."], "at_300_k_w_per_m_k": 0.13, "along_x_y_and_z_at_300_k_w_per_m_k": [0.128, 0.131, 0.13], "by_temperature_w_per_m_k": {"100 K": 0.121, "150 K": 0.126, "200 K": 0.128, "250 K": 0.129, "300 K": 0.13, "400 K": 0.131, "500 K": 0.131, "600 K": 0.131}, "notes_on_the_results": {"cautions": ["In this cell, some interpolated modes away from Γ are imaginary, and are left out."]}}, "dielectric_response": {"method": "Perturbation theory in r²SCAN+rVV10 by our DFT code, on one shifted k-point, with the ions' part from the harmonic modes at Γ. One soft mode can dominate that part in a cell.", "known_error": "These weren't checked against measurements, and defect levels in a quenched cell's gap can inflate them. In 99 chalcogenide cells the electronic constant was a median 6% above that of a method in VASP, and the static one 9%.", "electronic_dielectric_constant": 6.15, "static_dielectric_constant": 7.49, "mean_born_charges_e": {"Ge": 2.51, "S": -0.56, "Se": -0.05}}, "run_times": ["r²SCAN+rVV10 relaxation, perturbation theory with a field and Allen–Feldman sums in our DFT code (100 atoms): 1,097 s on 16 vCPUs (AMD EPYC)."]}